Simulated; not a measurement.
{"series": "Ru(EtCp)(dmpd)* → Ru(CH3C(CH)CHC(CH2)CH3)(EtCp)* + H* (dmpd is 2,4-dimethylpentadienyl, C7H11) (EtCp is ethylcyclopentadienyl, C7H9) on Ru(0001)", "what_changes": "the layer that covers the face", "about": "These values are gathered from the members' own records, and the series may have further members that aren't given here. A pair of members is compared in the methods that have both. The methods disagree on it if two put it in opposite orders, each by more than any stated margin, and it's otherwise too close to tell if one is within that margin. Signs are counted likewise. A percentage is null where the mean size is within the margin. Agreement between methods doesn't show that they're right.", "quantities": [{"quantity": "the top above the free molecule, in eV", "methods_and_checks": ["Plane-wave PAW DFT. rev-vdW-DF2 made the structures and vibrations, from starts that learned potentials proposed, and r²SCAN+rVV10, optB88-vdW and RPBE are single points on those structures. optB88-vdW is close kin to rev-vdW-DF2, so their agreement shows little. RPBE has no dispersion, so it binds large fragments too weakly, to the slab and to each other. A star marks what is adsorbed. Energies are electronic, with no zero-point energy unless they say so. PET-MAD ran with D3 dispersion. A covered cell keeps its whole layer, and no barrier to getting through that is counted. Against 15 barriers of small molecules on Ru, Rh, Ir and NiAl, derived from measurements (three are those of functionals that match molecular beams, one of them RPBE), the mean absolute error was 0.41 eV (46% of the mean size) in rev-vdW-DF2, 0.50 (55%) in r²SCAN+rVV10, 0.35 (39%) in optB88-vdW and 0.16 (18%) in RPBE. On average rev-vdW-DF2 put the 7 from the gas 0.56 eV (77%) too low, the 5 splittings on the surface 0.29 eV (31%) too low and the 3 recombinations 0.28 eV (22%) too high. In rev-vdW-DF2, 29 differences between them of over 0.2 eV (0.87 on average) were 58% off, and 86% had the right sign. So rev-vdW-DF2 missed our pass mark (0.2 eV and 25%, with differences under 50% off and 85% right in sign). RPBE met it. Trends between faces are barely tested. No measured case had a halogen, a precursor or a large ligand, or was on Mo or a silicide. That check is of clean faces. Among spectators only two values were checked, water's binding among O on Ru and CO's barrier to burning among O on Rh (with 0.44 of a layer, against the measured 0.5), and the mean absolute error was 0.18 eV (20% of the mean size) in rev-vdW-DF2, 0.33 (37%) in r²SCAN+rVV10, 0.18 (21%) in optB88-vdW and 0.27 (30%) in RPBE. These are too few for a pass."], "members": [{"member": "none", "rev-vdW-DF2": -1.12, "r²SCAN+rVV10": -1.58, "optB88-vdW": -0.94, "RPBE": 1.69}, {"member": "(EtCp)*, 1 in the cell, or 0.6 a nm² (EtCp is ethylcyclopentadienyl, C7H9)", "note": "Its own record lists doubts.", "rev-vdW-DF2": -0.89, "r²SCAN+rVV10": -1.28, "optB88-vdW": -0.8, "RPBE": 1.98}, {"member": "dmpd*, 1 in the cell, or 0.6 a nm² (dmpd is 2,4-dimethylpentadienyl, C7H11)", "note": "Its own record lists doubts.", "rev-vdW-DF2": -0.78, "r²SCAN+rVV10": -1.25, "optB88-vdW": -0.66, "RPBE": 2.77}, {"member": "(EtCp)*, 2 in the cell, or 1.3 a nm² (EtCp is ethylcyclopentadienyl, C7H9)", "note": "Its own record lists doubts.", "rev-vdW-DF2": -0.49, "r²SCAN+rVV10": -0.83, "optB88-vdW": -0.4, "RPBE": 2.66}, {"member": "dmpd*, 2 in the cell, or 1.3 a nm² (dmpd is 2,4-dimethylpentadienyl, C7H11)", "note": "Its own record lists doubts.", "rev-vdW-DF2": -0.49, "r²SCAN+rVV10": -0.9, "optB88-vdW": -0.44, "RPBE": 2.7}, {"member": "NH*, 6 in the cell, or 3.8 a nm²", "note": "Its own record lists doubts.", "rev-vdW-DF2": -0.25, "r²SCAN+rVV10": -0.65, "optB88-vdW": -0.13, "RPBE": 2.66}, {"member": "H*, 8 in the cell, or 5.0 a nm²", "note": "Its own record lists doubts.", "rev-vdW-DF2": -0.99, "r²SCAN+rVV10": -1.44, "optB88-vdW": -0.83, "RPBE": 1.85}, {"member": "O*, 8 in the cell, or 5.0 a nm²", "note": "Its own record lists doubts.", "rev-vdW-DF2": -0.95, "r²SCAN+rVV10": -1.4, "optB88-vdW": -0.9, "RPBE": 1.79}, {"member": "CO*, 12 in the cell, or 7.5 a nm²", "note": "Its own record lists doubts.", "rev-vdW-DF2": -1.39, "r²SCAN+rVV10": -1.72, "optB88-vdW": -1.18, "RPBE": 2.76}, {"member": "NH*, 12 in the cell, or 7.5 a nm²", "note": "Its own record lists doubts. ", "rev-vdW-DF2": -0.19, "r²SCAN+rVV10": -0.63, "optB88-vdW": -0.19, "RPBE": 2.28}, {"member": "O*, 12 in the cell, or 7.5 a nm²", "note": "Its own record lists doubts.", "rev-vdW-DF2": -0.83, "r²SCAN+rVV10": -1.25, "optB88-vdW": -0.81, "RPBE": 1.99}, {"member": "H*, 16 in the cell, or 10.1 a nm²", "note": "Its own record lists doubts.", "rev-vdW-DF2": -0.66, "r²SCAN+rVV10": -1.09, "optB88-vdW": -0.52, "RPBE": 2.21}], "agreement": {"margin": 0.05, "all methods but RPBE": {"on_each_member's_sign": {"agree": 12, "disagree": 0}, "on_each_pair's_order": {"agree": 57, "disagree": 1, "too_close_to_tell": 8}}, "all methods": {"on_each_member's_sign": {"agree": 0, "disagree": 12}, "on_each_pair's_order": {"agree": 37, "disagree": 18, "too_close_to_tell": 11}}, "r²SCAN+rVV10 against rev-vdW-DF2": {"on_each_member's_sign": {"agree": 12, "disagree": 0}, "on_each_pair's_order": {"agree": 60, "disagree": 0, "too_close_to_tell": 6}, "mean_difference": -0.416, "mean_absolute_difference_as_percent_of_the_mean_size": 55.3, "mean_absolute_difference_in_changes_between_members_as_percent_of_their_mean_size": 12.3}, "optB88-vdW against rev-vdW-DF2": {"on_each_member's_sign": {"agree": 12, "disagree": 0}, "on_each_pair's_order": {"agree": 58, "disagree": 1, "too_close_to_tell": 7}, "mean_difference": 0.102, "mean_absolute_difference_as_percent_of_the_mean_size": 13.6, "mean_absolute_difference_in_changes_between_members_as_percent_of_their_mean_size": 18.5}, "RPBE against rev-vdW-DF2": {"on_each_member's_sign": {"agree": 0, "disagree": 12}, "on_each_pair's_order": {"agree": 41, "disagree": 18, "too_close_to_tell": 7}, "mean_difference": 3.03, "mean_absolute_difference_as_percent_of_the_mean_size": 402.8, "mean_absolute_difference_in_changes_between_members_as_percent_of_their_mean_size": 109.9}}}]}